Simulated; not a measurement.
{"formula": "BaPtIn2Sn", "space_group": "I4mm", "property": "band gap", "method": {"name": "HSE06, without phonons or spin–orbit coupling", "program": "dft", "known_error": "In our tests HSE06 closed several narrow gaps, of up to 0.3 eV, and an optical one of 0.75 eV. A zero can also be false where the real crystal has a lower symmetry."}, "values": {"band_gap_eV": 0.0, "band_gap_with_spin_orbit_eV": null}, "structure": {"cell": {"a": 4.816, "c": 11.679}, "sites": [["Ba", "2a", 0, 0, 0], ["Pt", "2a", 0, 0, 0.3631], ["In", "4b", 0, 0.5, 0.2563], ["Sn", "2a", 0, 0, 0.5898]], "relaxed_in": "r²SCAN", "starting_structure": "a guess, made by putting other elements into another crystal's structure, and relaxing or resizing it with learned potentials"}, "ground_state": {"method": "r²SCAN", "program": "dft", "energy_above_hull_meV_per_atom": 0, "band_gap_eV": 0.0, "band_gap_with_spin_orbit_eV": 0.0, "magnetic_order": "none"}, "notes_on_the_results": {"notes": ["HSE06 with spin–orbit coupling wasn't run, since so plain a metal would have no gap with it either."]}, "run_times": {"this_property": ["HSE06 single point with band energies (5 atoms, 147 k-points, bands at 7 k-points): 1.7 min on 16 vCPUs (AMD EPYC)."]}}